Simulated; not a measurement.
{"formula": "Sc4SeS5", "space_group": "C2/m", "property": "point defect", "of": {"defect": "Cl on S's site", "site": ["S", "4i", 0.3379, 0, 0.674]}, "method": {"name": "HSE06 supercell at one k-point, with the atoms held where r²SCAN left them after a search in PBEsol, and corrected for its size", "program": "VASP 6.6.1, with our DFT code for the band gap and the permittivities, and pydefect 0.10.1 for the correction"}, "notes": ["Charges from +1 to −1 were calculated, in a supercell of 50 atoms whose images lie 9.8 Å apart. There, at one mean-value k-point, away from Γ, VASP relaxed twelve defect structures with PBEsol, and then, with r²SCAN, the best at each charge that the defect held. A relaxation stops, often at its first step in the second functional, once it is predicted to gain under 4 meV more in the first or 8 meV in the second, and that gain is counted. One that runs out of steps may have up to 50 meV left. The size correction (after Kumagai and Oba) uses a static permittivity of 14 to 21 by axis, from our DFT code's perturbation theory with r²SCAN. That functional gives this crystal a direct gap of only 0.44 eV, so the permittivity is a rough one, from a coarse k-mesh that avoids the points of high symmetry. Of three sites it is on the one that is lowest at a charge of +1, by 0.36 and 1.03 eV in PBEsol. Its other charges were started only there, and on another site its levels may differ.", "Only the nearest neighbours are listed, so longer bonds may be left out.", "A shallow level's depth isn't the hybrid's own, since the model takes its mass and permittivity from the study in r²SCAN."], "caution": "Some of these results are doubtful; see the notes after them.", "values": {"host_band_gap_eV": 0.99, "stable_charges": [1, 0], "transition_levels": [{"charges": "+1/0", "above_valence_band_eV": 0.97, "below_conduction_band_eV": 0.02, "kind": "shallow donor"}]}, "structure": {"cell": {"a": 16.132, "b": 3.732, "c": 7.65, "beta": 105.49}, "sites": [["Sc", "4i", 0.1809, 0, 0.1175], ["Sc", "4i", 0.495, 0, 0.7297], ["Se", "2a", 0, 0, 0], ["S", "2c", 0, 0, 0.5], ["S", "4i", 0.3386, 0, 0.1343], ["S", "4i", 0.3379, 0, 0.674]], "relaxed_in": "r²SCAN", "starting_structure": "a calculated one from the Alexandria database"}, "ground_state": {"method": "r²SCAN", "program": "our DFT code", "energy_above_hull_meV_per_atom": 95, "magnetic_order": "none"}, "notes_on_the_results": {"notes": ["VASP then ran HSE06 on two of the defect's structures and on the perfect cell, with the atoms held. Those are the states that were stable in r²SCAN or might become so, and the hybrid hasn't tested any other charge. The valence-band top is the perfect cell's highest level, moved by r²SCAN's step from its k-point to the true top, and the gap of 1.0 eV is HSE06's by our DFT code.", "As the Fermi level rises through the gap, the defect's charge goes from +1 to 0. (+1/0) is shallow: no deeper state of its electron was found, and a hydrogen-like model with a calculated band mass of 0.44 free-electron masses binds it by roughly 0.018 eV. No negative state was found to be stable in the gap.", "Counting from the valence-band top, the study from r²SCAN's energies, in the same gap, has (+1/0) shallow, about 0.018 eV from the conduction-band bottom by a hydrogen-like model.", "At a charge of +1, it has 3 Sc at 2.62 to 2.66 Å, where S had 3 Sc at 2.46 to 2.53 Å.", "At a charge of −1 the extra electrons spread widely from each of the search's usual starting structures that settled in PBEsol, whose conduction band lies too low. So four distorted starting structures were relaxed again at a k-point where that band lies 0.26 eV higher. None gave a settled structure with those electrons localised in the gap. A DX centre isn't ruled out.", "The remaining notes are on the crystal's structure and ground state.", "In r²SCAN, a gap as narrow as this crystal's is often half the real one, or less."], "on_the_method": {"known_error": "Twenty donors' levels were 0.13 eV from measured ones on average, but the eight deeper than 0.1 eV were 0.3 off and the worst 1.2."}}, "run_times": {"this_property": ["Our DFT code, r²SCAN single point (10 atoms, 36 k-points): 7 s on 4 vCPUs (AMD EPYC).", "Our DFT code, HSE06 single point with band energies (10 atoms, 80 k-points, bands at 2 k-points): 2.3 min on 16 vCPUs (AMD EPYC).", "Our DFT code, r²SCAN single point with band energies (10 atoms, 96 k-points, bands at 4 k-points): 12 s on 4 vCPUs (AMD EPYC).", "Our DFT code, r²SCAN DFPT permittivity and Born charges with their ground state (10 atoms, 36 k-points): 82 s on 16 vCPUs (AMD EPYC).", "Our DFT code, r²SCAN DFPT Γ-point phonons with their ground state (10 atoms, 36 k-points): 5.0 min on 16 vCPUs (AMD EPYC).", "pydefect, finite-size charge corrections, 15 runs: 2 to 4 s each on 4 vCPUs (AMD EPYC), summing to 36 s.", "Its runs, timed or not, include those on the perfect crystal, and the semilocal search for the defect's structures."]}}